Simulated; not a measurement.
{"material": "amorphous AlN on Ga₂AsP", "family": "amorphous insulators on silicon, germanium and other cubic channels", "design": {"channel": "Ga2AsP", "host": "Al", "guest": null, "share": 0.2, "nitrogen": 1}, "what": "one periodic stack of amorphous AlN and Ga₂AsP(001), with two interfaces", "formula": "Al89Ga48As20N97P20", "method": "A stack is periodic, with two abrupt interfaces on Ga₂AsP(001), and has no native oxide, interlayer, hydrogen or fixed charge. Both of the channel's faces end in Ga. The insulator has just enough extra anions to take the electrons of the faces' cut bonds. The channel is an unstrained, ordered cell of eight atoms, and not a random alloy. The insulator was melted and quenched between the faces by the learned potential PET-MAD, with every mass set to 25 u, under restraints that keep the channel whole, its back bonds free of anions, the anions apart and the film unpolarised. Then r²SCAN relaxed it for up to about eight steps at one k-point, with the channel's inner planes held, and lined up the two sides by the potentials at their atoms. The insulator's edges are medians over 6 cells of the glass alone, which PET-MAD quenched and r²SCAN relaxed. They are from PBE0 with 1/ε∞ of exact exchange, in one snapshot of PET-MAD's zero-point and 300 K vibrations. The channel's edges are HSE06's at r²SCAN's lattice, with the valence edge raised as spin–orbit coupling raises r²SCAN's. The code is our DFT code, but for the channel's lattice and spin–orbit shift and the glass's ε∞, which are VASP's.", "check_against_measurements": {"summary": "This method failed its check, against internal photoemission from one group on 12 channels and photoemission from seven groups on silicon. Between channels, a change in the insulator's conduction edge over the channel's valence edge was 0.68 eV off (root mean square), where 0.5 was allowed and predicting no change gives 0.70. A change of insulator was 0.69 eV off for electrons, against 0.64, and 0.87 for holes, against 0.92. Without silica, both were about twice as far off as predicting no change. Against internal photoemission, the conduction edges of insulators other than silica lay 0.5 eV too low on silicon, on average, and 0.5 eV too high on germanium. Barriers for holes were 0.7 eV too high on average, and Al₂O₃'s and HfO₂'s on silicon 0.9 to 2.3 eV too high. Nine of the alloy channels weren't compared, SiGe among them. The channel's gap, which the barrier for electrons subtracts, is unchecked, as are the density, the permittivity and the bonds.", "properties": {}}, "caveats": ["The potential feels no long-range field, and it sets where the ions near the interface end up, and so the interface's dipole. Melting eight pairs again in r²SCAN moved their mean barriers by up to 0.7 eV, and the standard errors leave that out.", "A stack has a gap if r²SCAN gives it over 0.3 eV at its one k-point. The others are averaged in, and the mean is unsound if they are the majority.", "By our own rule, a cell is partly crystallised if its cations' strongest Bragg peak is over half a perfect crystal's. Glassy ones have 0.15 to 0.4 of it, and some lie between.", "The hybrid's gaps of these glasses can miss those of real films by about 2 eV either way. Silica's is 9.9 eV against a measured 8.9 (Afanas'ev and Stesmans, 2000)."], "this_stack": {"electron_barrier_ev": 0.21, "hole_barrier_ev": 1.613, "r2scan_gap_at_one_k_point_ev": 1.279}, "mean_of_all_stacks": {"electron_barrier_ev": 0.539, "hole_barrier_ev": 1.284, "percent_with_a_gap": 90.0}, "partly_crystallised": false, "strongest_bragg_peak_of_the_cations": 0.17, "mean_atom_of_the_channel_faces": {"bonds_to_insulator_anions": 1.688, "bonds_to_insulator_cations": 0.375, "bonds_along_the_face": 0.0, "share_with_under_four_bonds": 0.25}, "largest_force_left_ev_angstrom": 0.063, "quench_ps": 13.8, "structure_from_learned_potential": {"lattice_angstrom": [[11.115, 0.0, 0.0], [0.0, 11.115, 0.0], [0.0, 0.0, 33.974]], "sites_fractional": [["Ga", 0.0291, 0.9697, 0.414], ["Ga", 0.2288, 0.2501, 0.3961], ["Ga", 0.0115, 0.525, 0.4072], ["Ga", 0.2431, 0.7472, 0.4075], ["Ga", 0.4481, 0.9657, 0.4225], ["Ga", 0.7758, 0.3065, 0.4129], ["Ga", 0.5247, 0.4938, 0.4255], ["Ga", 0.7637, 0.7618, 0.4099], ["P", 0.1137, 0.3859, 0.364], ["As", 0.3755, 0.1177, 0.3677], ["P", 0.1296, 0.87, 0.3639], ["As", 0.3898, 0.6161, 0.3756], ["P", 0.6269, 0.3828, 0.3712], ["As", 0.8853, 0.126, 0.3789], ["P", 0.6162, 0.8787, 0.3767], ["As", 0.8739, 0.6341, 0.3648], ["Ga", 0.9984, 0.2431, 0.3278], ["Ga", 0.2456, 0.0029, 0.3251], ["Ga", 0.0038, 0.752, 0.3245], ["Ga", 0.2552, 0.5046, 0.3286], ["Ga", 0.5059, 0.2504, 0.3284], ["Ga", 0.7472, 0.0033, 0.3328], ["Ga", 0.5086, 0.7469, 0.3312], ["Ga", 0.744, 0.5023, 0.3272], ["P", 0.125, 0.125, 0.2863], ["As", 0.375, 0.375, 0.2863], ["P", 0.125, 0.625, 0.2863], ["As", 0.375, 0.875, 0.2863], ["P", 0.625, 0.125, 0.2863], ["As", 0.875, 0.375, 0.2863], ["P", 0.625, 0.625, 0.2863], ["As", 0.875, 0.875, 0.2863], ["Ga", 0.0044, 0.0, 0.2454], ["Ga", 0.2456, 0.25, 0.2454], ["Ga", 0.0044, 0.5, 0.2454], ["Ga", 0.2456, 0.75, 0.2454], ["Ga", 0.5044, 0.0, 0.2454], ["Ga", 0.7456, 0.25, 0.2454], ["Ga", 0.5044, 0.5, 0.2454], ["Ga", 0.7456, 0.75, 0.2454], ["P", 0.125, 0.375, 0.2045], ["As", 0.375, 0.125, 0.2045], ["P", 0.125, 0.875, 0.2045], ["As", 0.375, 0.625, 0.2045], ["P", 0.625, 0.375, 0.2045], ["As", 0.875, 0.125, 0.2045], ["P", 0.625, 0.875, 0.2045], ["As", 0.875, 0.625, 0.2045], ["Ga", 0.0044, 0.25, 0.1636], ["Ga", 0.2456, 0.0, 0.1636], ["Ga", 0.0044, 0.75, 0.1636], ["Ga", 0.2456, 0.5, 0.1636], ["Ga", 0.5044, 0.25, 0.1636], ["Ga", 0.7456, 0.0, 0.1636], ["Ga", 0.5044, 0.75, 0.1636], ["Ga", 0.7456, 0.5, 0.1636], ["P", 0.125, 0.125, 0.1227], ["As", 0.375, 0.375, 0.1227], ["P", 0.125, 0.625, 0.1227], ["As", 0.375, 0.875, 0.1227], ["P", 0.625, 0.125, 0.1227], ["As", 0.875, 0.375, 0.1227], ["P", 0.625, 0.625, 0.1227], ["As", 0.875, 0.875, 0.1227], ["Ga", 0.0115, 0.9931, 0.082], ["Ga", 0.243, 0.2492, 0.0806], ["Ga", 0.0008, 0.5088, 0.08], ["Ga", 0.2506, 0.7449, 0.08], ["Ga", 0.4987, 0.0024, 0.082], ["Ga", 0.7487, 0.2529, 0.0816], ["Ga", 0.5013, 0.5101, 0.0797], ["Ga", 0.7524, 0.7446, 0.0815], ["P", 0.1341, 0.3877, 0.0407], ["As", 0.363, 0.1149, 0.0379], ["P", 0.1055, 0.846, 0.0421], ["As", 0.3912, 0.6416, 0.0329], ["P", 0.6251, 0.3814, 0.0412], ["As", 0.9035, 0.1397, 0.0394], ["P", 0.6353, 0.8871, 0.0442], ["As", 0.8878, 0.6442, 0.0361], ["Ga", 0.0009, 0.2969, 0.995], ["Ga", 0.2309, 0.9578, 0.0047], ["Ga", 0.091, 0.7373, 0.9615], ["Ga", 0.2655, 0.4985, 0.9951], ["Ga", 0.4963, 0.2567, 0.003], ["Ga", 0.7253, 0.056, 0.015], ["Ga", 0.5366, 0.785, 0.9916], ["Ga", 0.7797, 0.4878, 0.0048], ["N", 0.9347, 0.7448, 0.9362], ["Al", 0.3756, 0.778, 0.8544], ["Al", 0.9229, 0.1809, 0.6929], ["N", 0.1337, 0.8698, 0.5847], ["N", 0.7617, 0.9373, 0.8503], ["N", 0.5196, 0.3132, 0.6888], ["N", 0.2721, 0.6581, 0.5915], ["Al", 0.422, 0.1262, 0.5426], ["N", 0.2266, 0.7726, 0.7351], ["Al", 0.7586, 0.4804, 0.5523], ["Al", 0.9818, 0.0706, 0.4941], ["Al", 0.2745, 0.5518, 0.8011], ["N", 0.1166, 0.9714, 0.8027], ["N", 0.774, 0.3772, 0.8528], ["N", 0.3689, 0.5535, 0.6796], ["Al", 0.5625, 0.0449, 0.6218], ["Al", 0.1721, 0.6085, 0.4784], ["Al", 0.8313, 0.1115, 0.6266], ["Al", 0.1699, 0.8093, 0.7871], ["N", 0.0827, 0.7486, 0.6617], ["Al", 0.4211, 0.4905, 0.8614], ["N", 0.8096, 0.4106, 0.5982], ["Al", 0.5975, 0.7324, 0.5959], ["N", 0.4397, 0.1675, 0.7558], ["Al", 0.6616, 0.1057, 0.477], ["N", 0.7421, 0.4117, 0.6755], ["N", 0.0685, 0.2623, 0.8551], ["N", 0.5177, 0.0981, 0.4486], ["Al", 0.6643, 0.35, 0.8119], ["N", 0.6162, 0.8762, 0.6304], ["N", 0.0013, 0.6322, 0.5698], ["N", 0.3377, 0.845, 0.6511], ["Al", 0.6356, 0.4063, 0.7186], ["Al", 0.3286, 0.0202, 0.6324], ["N", 0.5934, 0.0476, 0.5269], ["Al", 0.6366, 0.8564, 0.7477], ["N", 0.4996, 0.7638, 0.5468], ["Al", 0.874, 0.2928, 0.7694], ["Al", 0.378, 0.381, 0.6664], ["N", 0.1726, 0.4572, 0.501], ["N", 0.0152, 0.0359, 0.8889], ["Al", 0.0487, 0.0742, 0.7615], ["N", 0.3373, 0.8454, 0.8046], ["N", 0.6419, 0.1622, 0.9796], ["Al", 0.2244, 0.8644, 0.6908], ["N", 0.9969, 0.2391, 0.4954], ["N", 0.6599, 0.1777, 0.6179], ["Al", 0.3818, 0.5717, 0.624], ["N", 0.1288, 0.6319, 0.4292], ["Al", 0.2731, 0.9812, 0.8291], ["Al", 0.6621, 0.4808, 0.8767], ["N", 0.2849, 0.1032, 0.9236], ["Al", 0.0257, 0.0841, 0.8354], ["Al", 0.4097, 0.2177, 0.4508], ["Al", 0.2155, 0.781, 0.6232], ["Al", 0.3156, 0.2154, 0.7851], ["N", 0.6852, 0.0128, 0.7621], ["N", 0.513, 0.5407, 0.9034], ["Al", 0.236, 0.8939, 0.4847], ["Al", 0.7611, 0.0203, 0.5394], ["Al", 0.2858, 0.5962, 0.7238], ["Al", 0.7205, 0.2692, 0.5788], ["N", 0.1911, 0.8887, 0.9545], ["N", 0.8584, 0.866, 0.5464], ["N", 0.8305, 0.1789, 0.9081], ["N", 0.8957, 0.9502, 0.6303], ["Al", 0.2509, 0.2993, 0.5847], ["N", 0.0531, 0.9392, 0.468], ["Al", 0.0418, 0.4619, 0.9374], ["N", 0.7403, 0.6444, 0.8776], ["Al", 0.5198, 0.6332, 0.6897], ["Al", 0.5573, 0.5893, 0.7803], ["N", 0.9812, 0.2115, 0.6424], ["Al", 0.9785, 0.6431, 0.6267], ["N", 0.4758, 0.9186, 0.9628], ["N", 0.3136, 0.1427, 0.8363], ["N", 0.9153, 0.135, 0.796], ["N", 0.6994, 0.6352, 0.5559], ["Al", 0.841, 0.7131, 0.5686], ["Al", 0.2439, 0.2871, 0.8561], ["N", 0.7042, 0.3148, 0.7599], ["Al", 0.7502, 0.2726, 0.9476], ["Al", 0.3464, 0.4159, 0.5033], ["N", 0.4379, 0.0217, 0.5871], ["Al", 0.7707, 0.8343, 0.6507], ["N", 0.4579, 0.3725, 0.4628], ["N", 0.3618, 0.3285, 0.8917], ["N", 0.6231, 0.5688, 0.7284], ["Al", 0.8904, 0.4472, 0.6968], ["N", 0.6321, 0.339, 0.9159], ["Al", 0.0215, 0.5505, 0.7701], ["Al", 0.7827, 0.7953, 0.9509], ["Al", 0.9915, 0.2089, 0.5546], ["Al", 0.7653, 0.6729, 0.7359], ["N", 0.8154, 0.687, 0.6258], ["N", 0.6497, 0.1811, 0.8244], ["N", 0.6267, 0.367, 0.5448], ["N", 0.6714, 0.7288, 0.7853], ["N", 0.9651, 0.0247, 0.7166], ["Al", 0.6644, 0.2524, 0.666], ["Al", 0.4044, 0.149, 0.884], ["Al", 0.1371, 0.7235, 0.5584], ["N", 0.7313, 0.9406, 0.932], ["N", 0.1129, 0.6513, 0.8051], ["N", 0.2306, 0.1407, 0.6033], ["Al", 0.4754, 0.925, 0.5432], ["N", 0.5007, 0.8025, 0.7182], ["N", 0.2231, 0.7299, 0.511], ["N", 0.2441, 0.2315, 0.4498], ["Al", 0.8744, 0.3409, 0.4812], ["Al", 0.0279, 0.4801, 0.5428], ["N", 0.4591, 0.055, 0.6678], ["N", 0.0724, 0.3486, 0.5753], ["Al", 0.1997, 0.0174, 0.5626], ["N", 0.8356, 0.1521, 0.5673], ["Al", 0.7944, 0.0006, 0.719], ["Al", 0.8743, 0.8643, 0.4887], ["N", 0.4327, 0.5324, 0.5311], ["N", 0.5547, 0.477, 0.8244], ["Al", 0.6101, 0.3781, 0.4891], ["N", 0.3718, 0.404, 0.6108], ["N", 0.2569, 0.3859, 0.8118], ["Al", 0.9673, 0.3705, 0.6205], ["N", 0.6524, 0.7003, 0.9608], ["N", 0.7613, 0.8301, 0.708], ["Al", 0.9996, 0.2035, 0.9039], ["Al", 0.6881, 0.2253, 0.877], ["Al", 0.8455, 0.0089, 0.898], ["Al", 0.4868, 0.8866, 0.671], ["N", 0.8827, 0.439, 0.4352], ["N", 0.1686, 0.0073, 0.6693], ["Al", 0.7249, 0.5274, 0.6335], ["Al", 0.9335, 0.4023, 0.8496], ["N", 0.1435, 0.5722, 0.961], ["N", 0.8778, 0.4777, 0.5136], ["N", 0.2533, 0.2729, 0.6833], ["Al", 0.5746, 0.6275, 0.5192], ["N", 0.5431, 0.7956, 0.8696], ["Al", 0.3568, 0.6754, 0.5447], ["Al", 0.4701, 0.3981, 0.5655], ["N", 0.9617, 0.3138, 0.7218], ["Al", 0.1021, 0.32, 0.8015], ["Al", 0.1587, 0.9831, 0.9086], ["Al", 0.7639, 0.0561, 0.8099], ["N", 0.3044, 0.6114, 0.854], ["Al", 0.1367, 0.6052, 0.8574], ["Al", 0.0544, 0.61, 0.6957], ["Al", 0.619, 0.9427, 0.8806], ["N", 0.9133, 0.594, 0.7296], ["N", 0.0917, 0.2961, 0.9419], ["N", 0.1481, 0.507, 0.7324], ["Al", 0.9779, 0.9393, 0.5792], ["N", 0.7233, 0.2695, 0.4682], ["N", 0.8247, 0.734, 0.4599], ["Al", 0.694, 0.7657, 0.8387], ["N", 0.5589, 0.6103, 0.6328], ["N", 0.3615, 0.2843, 0.5394], ["N", 0.8149, 0.0232, 0.4858], ["Al", 0.4214, 0.1793, 0.7026], ["N", 0.1555, 0.2133, 0.7635], ["N", 0.9959, 0.5016, 0.6559], ["Al", 0.3491, 0.9373, 0.9315], ["N", 0.3223, 0.8661, 0.4392], ["N", 0.0476, 0.0573, 0.5454], ["N", 0.3902, 0.6109, 0.7674], ["N", 0.637, 0.5428, 0.4722], ["Al", 0.5941, 0.6813, 0.9097], ["N", 0.0077, 0.5249, 0.8841], ["N", 0.969, 0.4152, 0.7968], ["Al", 0.4802, 0.3971, 0.9285], ["Al", 0.8915, 0.6419, 0.8976], ["Al", 0.5912, 0.0333, 0.9477], ["Al", 0.5961, 0.1587, 0.7714], ["Al", 0.8078, 0.5674, 0.4688], ["Al", 0.0144, 0.9409, 0.6697], ["Al", 0.137, 0.3058, 0.4805], ["Al", 0.3839, 0.7802, 0.7575], ["N", 0.552, 0.0857, 0.8966], ["Al", 0.2663, 0.2634, 0.9402], ["N", 0.2841, 0.901, 0.8797], ["N", 0.3775, 0.3562, 0.9718], ["N", 0.7679, 0.1298, 0.6845], ["N", 0.8695, 0.3884, 0.9683], ["Al", 0.1388, 0.3302, 0.7209], ["N", 0.3177, 0.9931, 0.522], ["Al", 0.1495, 0.1661, 0.6509]]}, "structure_after_r2scan": {"lattice_angstrom": [[11.115, 0.0, 0.0], [0.0, 11.115, 0.0], [0.0, 0.0, 33.974]], "sites_fractional": [["Ga", 0.0274, 0.9649, 0.4141], ["Ga", 0.225, 0.2442, 0.395], ["Ga", 0.0071, 0.5184, 0.4072], ["Ga", 0.24, 0.7404, 0.4072], ["Ga", 0.4435, 0.9588, 0.4219], ["Ga", 0.7728, 0.2989, 0.4124], ["Ga", 0.52, 0.4855, 0.4252], ["Ga", 0.7594, 0.7558, 0.4097], ["P", 0.112, 0.3827, 0.3637], ["As", 0.3747, 0.1147, 0.3671], ["P", 0.1286, 0.8664, 0.3638], ["As", 0.3885, 0.6117, 0.3754], ["P", 0.625, 0.3787, 0.371], ["As", 0.8846, 0.1223, 0.3788], ["P", 0.6136, 0.8748, 0.3767], ["As", 0.8719, 0.6305, 0.3648], ["Ga", 0.997, 0.2409, 0.3276], ["Ga", 0.2429, 0.0002, 0.3251], ["Ga", 0.002, 0.75, 0.3246], ["Ga", 0.2532, 0.5028, 0.3285], ["Ga", 0.5046, 0.2489, 0.3283], ["Ga", 0.7447, 0.0003, 0.3327], ["Ga", 0.5069, 0.7443, 0.331], ["Ga", 0.7415, 0.4997, 0.3271], ["P", 0.125, 0.125, 0.2863], ["As", 0.375, 0.375, 0.2863], ["P", 0.125, 0.625, 0.2863], ["As", 0.375, 0.875, 0.2863], ["P", 0.625, 0.125, 0.2863], ["As", 0.875, 0.375, 0.2863], ["P", 0.625, 0.625, 0.2863], ["As", 0.875, 0.875, 0.2863], ["Ga", 0.0044, 0.0, 0.2454], ["Ga", 0.2456, 0.25, 0.2454], ["Ga", 0.0044, 0.5, 0.2454], ["Ga", 0.2456, 0.75, 0.2454], ["Ga", 0.5044, 0.0, 0.2454], ["Ga", 0.7456, 0.25, 0.2454], ["Ga", 0.5044, 0.5, 0.2454], ["Ga", 0.7456, 0.75, 0.2454], ["P", 0.125, 0.375, 0.2045], ["As", 0.375, 0.125, 0.2045], ["P", 0.125, 0.875, 0.2045], ["As", 0.375, 0.625, 0.2045], ["P", 0.625, 0.375, 0.2045], ["As", 0.875, 0.125, 0.2045], ["P", 0.625, 0.875, 0.2045], ["As", 0.875, 0.625, 0.2045], ["Ga", 0.0044, 0.25, 0.1636], ["Ga", 0.2456, 0.0, 0.1636], ["Ga", 0.0044, 0.75, 0.1636], ["Ga", 0.2456, 0.5, 0.1636], ["Ga", 0.5044, 0.25, 0.1636], ["Ga", 0.7456, 0.0, 0.1636], ["Ga", 0.5044, 0.75, 0.1636], ["Ga", 0.7456, 0.5, 0.1636], ["P", 0.125, 0.125, 0.1227], ["As", 0.375, 0.375, 0.1227], ["P", 0.125, 0.625, 0.1227], ["As", 0.375, 0.875, 0.1227], ["P", 0.625, 0.125, 0.1227], ["As", 0.875, 0.375, 0.1227], ["P", 0.625, 0.625, 0.1227], ["As", 0.875, 0.875, 0.1227], ["Ga", 0.0113, 0.994, 0.0825], ["Ga", 0.2437, 0.2467, 0.0804], ["Ga", 0.0013, 0.508, 0.0798], ["Ga", 0.2497, 0.7442, 0.0801], ["Ga", 0.4986, 0.0017, 0.0818], ["Ga", 0.7467, 0.2536, 0.0812], ["Ga", 0.5015, 0.5091, 0.0794], ["Ga", 0.7525, 0.744, 0.0812], ["P", 0.1316, 0.3834, 0.0403], ["As", 0.3598, 0.1095, 0.0369], ["P", 0.1005, 0.8442, 0.0438], ["As", 0.3871, 0.6379, 0.0322], ["P", 0.6229, 0.3796, 0.0401], ["As", 0.9001, 0.1372, 0.0387], ["P", 0.6328, 0.8832, 0.0437], ["As", 0.8876, 0.6427, 0.0354], ["Ga", 0.9966, 0.2914, 0.9951], ["Ga", 0.2261, 0.9491, 0.0046], ["Ga", 0.0873, 0.7271, 0.9593], ["Ga", 0.2616, 0.4904, 0.9943], ["Ga", 0.4934, 0.2522, 0.003], ["Ga", 0.7223, 0.0515, 0.0143], ["Ga", 0.5323, 0.7791, 0.9915], ["Ga", 0.7762, 0.4884, 0.003], ["N", 0.9285, 0.7343, 0.9351], ["Al", 0.3692, 0.7681, 0.854], ["Al", 0.9143, 0.1714, 0.6924], ["N", 0.1264, 0.8596, 0.5845], ["N", 0.7548, 0.9285, 0.85], ["N", 0.5116, 0.3035, 0.6882], ["N", 0.2649, 0.6476, 0.591], ["Al", 0.4146, 0.1168, 0.5422], ["N", 0.2201, 0.7617, 0.7343], ["Al", 0.7508, 0.4705, 0.5519], ["Al", 0.9763, 0.0608, 0.4937], ["Al", 0.2676, 0.5414, 0.8008], ["N", 0.1091, 0.9614, 0.8022], ["N", 0.7668, 0.3677, 0.8516], ["N", 0.3607, 0.5434, 0.6791], ["Al", 0.5547, 0.0346, 0.6214], ["Al", 0.1661, 0.6007, 0.4781], ["Al", 0.8238, 0.102, 0.6261], ["Al", 0.163, 0.7986, 0.7865], ["N", 0.0761, 0.7363, 0.6613], ["Al", 0.4154, 0.4817, 0.861], ["N", 0.8014, 0.4009, 0.5979], ["Al", 0.588, 0.7227, 0.5953], ["N", 0.4323, 0.16, 0.7552], ["Al", 0.6551, 0.0968, 0.4768], ["N", 0.7344, 0.4014, 0.6749], ["N", 0.0618, 0.2512, 0.8543], ["N", 0.5132, 0.091, 0.4482], ["Al", 0.6566, 0.3398, 0.8113], ["N", 0.6085, 0.8653, 0.6299], ["N", 0.9938, 0.6227, 0.5694], ["N", 0.3294, 0.8351, 0.6505], ["Al", 0.6282, 0.3964, 0.7179], ["Al", 0.3207, 0.0095, 0.6319], ["N", 0.5874, 0.0389, 0.5268], ["Al", 0.6284, 0.8465, 0.7471], ["N", 0.4922, 0.7543, 0.5465], ["Al", 0.8661, 0.282, 0.769], ["Al", 0.3701, 0.3714, 0.6659], ["N", 0.1654, 0.4488, 0.5005], ["N", 0.009, 0.026, 0.8885], ["Al", 0.0401, 0.064, 0.761], ["N", 0.33, 0.8345, 0.8041], ["N", 0.6385, 0.1573, 0.9791], ["Al", 0.2157, 0.8529, 0.69], ["N", 0.9911, 0.2294, 0.4952], ["N", 0.6521, 0.1675, 0.6175], ["Al", 0.3743, 0.561, 0.6234], ["N", 0.125, 0.6252, 0.429], ["Al", 0.2656, 0.9704, 0.8286], ["Al", 0.6553, 0.4703, 0.876], ["N", 0.2796, 0.0937, 0.9234], ["Al", 0.0192, 0.075, 0.8349], ["Al", 0.4036, 0.2089, 0.4498], ["Al", 0.208, 0.7692, 0.6228], ["Al", 0.3074, 0.2046, 0.7846], ["N", 0.6772, 0.0031, 0.7615], ["N", 0.506, 0.5322, 0.9031], ["Al", 0.2296, 0.8864, 0.4842], ["Al", 0.7542, 0.012, 0.5392], ["Al", 0.2772, 0.5868, 0.7231], ["Al", 0.7122, 0.2596, 0.5784], ["N", 0.185, 0.8794, 0.9543], ["N", 0.8509, 0.8559, 0.5462], ["N", 0.825, 0.1706, 0.9076], ["N", 0.888, 0.9401, 0.6299], ["Al", 0.2435, 0.2885, 0.5842], ["N", 0.0495, 0.9309, 0.4678], ["Al", 0.0313, 0.4518, 0.9377], ["N", 0.7336, 0.6347, 0.8768], ["Al", 0.5117, 0.6226, 0.6892], ["Al", 0.5492, 0.5789, 0.7796], ["N", 0.9743, 0.2007, 0.6422], ["Al", 0.9717, 0.6323, 0.6261], ["N", 0.4704, 0.912, 0.9624], ["N", 0.3063, 0.132, 0.8358], ["N", 0.9074, 0.1246, 0.7956], ["N", 0.6915, 0.6252, 0.5559], ["Al", 0.8331, 0.7029, 0.5684], ["Al", 0.2376, 0.2775, 0.8555], ["N", 0.696, 0.3039, 0.7593], ["Al", 0.746, 0.2666, 0.9469], ["Al", 0.3396, 0.407, 0.5025], ["N", 0.4305, 0.0129, 0.5868], ["Al", 0.7632, 0.8239, 0.6501], ["N", 0.4516, 0.3637, 0.4621], ["N", 0.3556, 0.3179, 0.8911], ["N", 0.6152, 0.5587, 0.7279], ["Al", 0.8822, 0.4362, 0.6963], ["N", 0.6272, 0.3321, 0.915], ["Al", 0.0145, 0.5397, 0.7694], ["Al", 0.7769, 0.7872, 0.9502], ["Al", 0.9846, 0.1991, 0.5541], ["Al", 0.7574, 0.6629, 0.7351], ["N", 0.8089, 0.6763, 0.6256], ["N", 0.6417, 0.1717, 0.8238], ["N", 0.6191, 0.358, 0.5444], ["N", 0.663, 0.7191, 0.7847], ["N", 0.9561, 0.0153, 0.7163], ["Al", 0.6557, 0.2417, 0.6655], ["Al", 0.3976, 0.1387, 0.8834], ["Al", 0.1297, 0.7141, 0.558], ["N", 0.7247, 0.9325, 0.9314], ["N", 0.107, 0.6399, 0.8045], ["N", 0.2234, 0.1302, 0.6031], ["Al", 0.4679, 0.9161, 0.5429], ["N", 0.493, 0.7913, 0.7176], ["N", 0.2163, 0.7217, 0.5109], ["N", 0.2375, 0.2241, 0.4488], ["Al", 0.8686, 0.3313, 0.4811], ["Al", 0.0207, 0.4703, 0.5424], ["N", 0.4512, 0.0441, 0.6676], ["N", 0.0652, 0.3386, 0.575], ["Al", 0.1922, 0.0073, 0.5622], ["N", 0.8285, 0.1438, 0.5672], ["Al", 0.7861, 0.9911, 0.7184], ["Al", 0.8661, 0.8551, 0.4889], ["N", 0.4255, 0.5236, 0.5306], ["N", 0.5479, 0.4671, 0.824], ["Al", 0.604, 0.3681, 0.4886], ["N", 0.3638, 0.3938, 0.6101], ["N", 0.2487, 0.3756, 0.811], ["Al", 0.9592, 0.3596, 0.62], ["N", 0.6477, 0.6911, 0.9606], ["N", 0.7535, 0.8203, 0.7077], ["Al", 0.9945, 0.194, 0.9036], ["Al", 0.6801, 0.2146, 0.8766], ["Al", 0.8389, 0.0007, 0.8973], ["Al", 0.4786, 0.8759, 0.6705], ["N", 0.8787, 0.4304, 0.4353], ["N", 0.161, 0.997, 0.6692], ["Al", 0.7177, 0.5177, 0.6329], ["Al", 0.9262, 0.3921, 0.8488], ["N", 0.1374, 0.5621, 0.9601], ["N", 0.8706, 0.4678, 0.5136], ["N", 0.2463, 0.2626, 0.683], ["Al", 0.5675, 0.6176, 0.5187], ["N", 0.537, 0.7868, 0.8692], ["Al", 0.3492, 0.6664, 0.5442], ["Al", 0.4622, 0.3888, 0.5647], ["N", 0.9538, 0.3036, 0.7213], ["Al", 0.0949, 0.3095, 0.801], ["Al", 0.1531, 0.9739, 0.9083], ["Al", 0.7553, 0.0465, 0.8094], ["N", 0.298, 0.6014, 0.8535], ["Al", 0.1302, 0.5944, 0.8571], ["Al", 0.046, 0.5978, 0.6949], ["Al", 0.6134, 0.9335, 0.8811], ["N", 0.9051, 0.583, 0.729], ["N", 0.0864, 0.2858, 0.9418], ["N", 0.1396, 0.4967, 0.7313], ["Al", 0.9707, 0.9284, 0.5789], ["N", 0.7179, 0.2608, 0.4676], ["N", 0.8186, 0.7246, 0.46], ["Al", 0.6859, 0.7567, 0.8381], ["N", 0.5516, 0.5996, 0.6323], ["N", 0.3537, 0.2749, 0.5389], ["N", 0.809, 0.014, 0.4857], ["Al", 0.4126, 0.1696, 0.7019], ["N", 0.1475, 0.2027, 0.763], ["N", 0.9879, 0.4903, 0.6553], ["Al", 0.3428, 0.9286, 0.9313], ["N", 0.3191, 0.8579, 0.4394], ["N", 0.04, 0.0471, 0.5453], ["N", 0.3825, 0.6003, 0.7668], ["N", 0.6308, 0.5338, 0.472], ["Al", 0.5881, 0.672, 0.9093], ["N", 0.0007, 0.5142, 0.8834], ["N", 0.9622, 0.4044, 0.7961], ["Al", 0.4747, 0.3882, 0.928], ["Al", 0.8847, 0.6312, 0.8966], ["Al", 0.5853, 0.0272, 0.9476], ["Al", 0.5891, 0.1503, 0.7706], ["Al", 0.8019, 0.5577, 0.4684], ["Al", 0.0064, 0.9335, 0.6693], ["Al", 0.1293, 0.2983, 0.4794], ["Al", 0.3766, 0.7693, 0.7569], ["N", 0.5474, 0.079, 0.8962], ["Al", 0.2614, 0.2547, 0.9398], ["N", 0.2777, 0.891, 0.8794], ["N", 0.3726, 0.3486, 0.9712], ["N", 0.7599, 0.12, 0.6838], ["N", 0.868, 0.386, 0.9668], ["Al", 0.1312, 0.32, 0.7204], ["N", 0.3103, 0.9845, 0.5218], ["Al", 0.1426, 0.1555, 0.6505]]}, "definitions": "The barrier for holes is the channel's valence edge less the insulator's, and that for electrons is the insulator's conduction edge less the channel's. By our own rule, the glass's valence edge passes over one filled level for every 20 anions, which in oxides usually puts it 0.2 to 0.7 eV under the highest, and with nitrogen can put it further. Its conduction edge passes over up to as many empty levels that are spread over fewer than ten atoms.", "run_times": ["r²SCAN and HSE06 on the channel's crystal in our DFT code (8 atoms): 49 s on 16 vCPUs (AMD EPYC).", "melt, quench and vibrations of the glass with PET-MAD, 6 runs (142 atoms): 3,089 to 3,964 s each on 4 vCPUs (AMD EPYC).", "r²SCAN relaxation of the glass in our DFT code, 6 runs (142 atoms): 77 to 174 s each on 16 vCPUs (AMD EPYC, Intel Xeon).", "levels of the glass in our DFT code, once with HSE06 and twice with dielectric-dependent PBE0, 6 runs (142 atoms): 147 to 551 s each on 16 vCPUs (AMD EPYC, Intel Xeon).", "melt and quench of the insulator on the channel with PET-MAD, 10 runs (274 atoms): 700 to 1,284 s each on 16 vCPUs (AMD EPYC, Intel Xeon).", "r²SCAN relaxation of the stack in our DFT code, 10 runs (274 atoms): 188 to 434 s each on 16 vCPUs (AMD EPYC, Intel Xeon)."]}